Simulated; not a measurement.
{"formula": "RbBaAs3", "space_group": "C2/m", "property": "relaxed structure and formation energy", "method": {"name": "r²SCAN+rVV10", "program": "dft"}, "notes": ["A learned potential took the relaxation's first steps, and DFT finished it. No distortion of lower symmetry was looked for, except any that an order of spins or orbitals brings, so the crystal may be unstable against one.", "The hull is built from a list of measured and predicted phases of these elements, in the same method. Most of those were relaxed by a learned potential and then loosely by DFT, which in a few left the potential's cell as it was.", "A label such as As1 counts that element's sites, in the structure's order.", "The formation energy is relative to bcc Rb, bcc Ba and grey As.", "Our list of phases has no other structure of this formula, so none was compared."], "caution": "Some of these results are doubtful; see the notes after them.", "structure": {"cell": {"a": 9.576, "b": 8.686, "c": 9.191, "beta": 120.07}, "sites": [["Rb", "4g", 0, 0.2388, 0], ["Ba", "4i", 0.2599, 0, 0.4873], ["As", "4i", 0.1925, 0, 0.7998], ["As", "8j", 0.0437, 0.2361, 0.6524]], "relaxed_in": "r²SCAN+rVV10", "before_relaxation": {"source": "a guess, made by putting other elements into another crystal's structure, and relaxing or resizing it with learned potentials", "space_group": "C2/m", "cell": {"a": 9.751, "b": 8.637, "c": 9.383, "beta": 120.62}, "sites": [["Rb", "4g", 0, 0.2433, 0], ["Ba", "4i", 0.249, 0, 0.4855], ["As", "4i", 0.1817, 0, 0.7967], ["As", "8j", 0.0517, 0.2434, 0.6504]]}}, "values": {"formation_energy_eV_per_atom": -0.817, "energy_above_hull_meV_per_atom": 29, "cohesive_energy_eV_per_atom": 3.26, "band_gap_eV": 0.59, "gap_is_direct": false, "least_direct_gap_eV": 0.61, "density_g_per_cm3": 4.49, "volume_Å3_per_atom": 33.08, "magnetic_order": "none", "dimensions_of_bonding": 3, "is_polar": false, "nearest_neighbours_Å": {"As–As": 2.48, "Ba–As": 3.24, "Rb–As": 3.42}, "neighbours": {"Rb": "8 As at 3.42 to 3.92 Å", "Ba": "7 As at 3.24 to 3.59 Å [3 more As at 3.73 to 3.78 Å]", "As1": "2 As at 2.48 Å (112° apart), 1 Ba at 3.24 Å and 4 Rb (2 at 3.43 and 2 at 3.81 Å)", "As2": "2 As at 2.48 and 2.49 Å (113° apart), 4 Ba at 3.25 to 3.73 Å and 2 Rb at 3.42 and 3.92 Å"}, "lowest_mixture_of_other_formulas": [{"formula": "Rb2As3", "space_group": "Fmmm", "share_of_atoms": 0.4, "formation_energy_eV_per_atom": -0.538, "structure_is_from": "the Materials Project"}, {"formula": "RbBa2As5", "space_group": "Cmc2_1", "share_of_atoms": 0.32, "formation_energy_eV_per_atom": -0.909, "structure_is_from": "OQMD"}, {"formula": "Ba3As4", "space_group": "Fdd2", "share_of_atoms": 0.28, "formation_energy_eV_per_atom": -1.213, "structure_is_by_analogy": true}], "energy_above_that_mixture_meV_per_atom": 29}, "notes_on_the_results": {"notes": ["With a gap as narrow as this crystal's, r²SCAN+rVV10 can put the wrong valley lowest, as it does in Ge.", "Through its 7 As, Ba shares a face with 1 Ba, edges with 2 Ba, and corners with 4 Ba. That count leaves out Rb.", "No moments survive from a start with parallel spins.", "The band gap is indirect, from a point near k = (0, 0.67, 0.5) to a point near k = (0.83, 0.24, −0.53). At their nearest, the two edges' k-points lie 0.16 Å⁻¹ apart. The least direct gap lies at a point near k = (0, 0.74, 0.5). Here k is in the reciprocal axes of the conventional cell.", "At its size, the gap in r²SCAN+rVV10 is typically 20 to 40% too narrow, by our tests, and can be under half the real one."], "on_the_method": {"known_error": "On compounds with a large volume per atom in our tests, it missed measured formation enthalpies by 0.06 eV per atom and volumes by 1.7% on average. Its competing phases and elements may have used any of our builds. Put on one zero, their energies agreed within 0.13 meV per atom in nine of ten, but about one magnetic run in fifty ended in another state."}}, "run_times": {"relaxation_and_ground_state": ["The learned potential PET-MAD, first guess at the structure, which DFT may not use (10 atoms): 15 s on 4 vCPUs (Intel Xeon).", "r²SCAN+rVV10 single point (10 atoms, 32 k-points, spin-polarised): 13 s on 4 vCPUs (AMD EPYC).", "r²SCAN+rVV10 single point (10 atoms, 128 k-points): 9 s on 16 vCPUs (AMD EPYC).", "r²SCAN+rVV10 relaxation (10 atoms, 60 k-points, 7 steps): 12 s on 16 vCPUs (AMD EPYC).", "r²SCAN+rVV10 single point with band energies, 2 runs (10 atoms, 64 k-points): 9 s (bands at 107 k-points) and 9 s (bands at 78 k-points) on 16 vCPUs (AMD EPYC).", "r²SCAN+rVV10 single point with band energies (10 atoms, 64 k-points, bands at 17 k-points): 29 s on 4 vCPUs (Intel Xeon).", "Together these used 14 vCPU-minutes."]}}